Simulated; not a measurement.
{"formula": "K2TeF6", "space_group": "P31c", "property": "band gap", "method": {"name": "HSE06, without phonons or spin–orbit coupling, but for the values that name the coupling", "program": "dft"}, "notes": ["HSE06's band edges were sought on its k-mesh, at points where the ground state's bands lie at or near their edges, and where its own levels pointed to a narrower gap. So a place that symmetry doesn't fix is usually taken from those bands, and is only rough.", "The change that spin–orbit coupling makes to the gap is from HSE06 made self-consistent with it.", "Coordinates of k are in the reciprocal axes of the conventional cell."], "values": {"band_gap_eV": 6.01, "gap_type": "indirect, but nearly direct", "valence_top_at": "near k = (0.24, 0.19, 0)", "conduction_bottom_at": "Γ", "least_direct_gap_eV": 6.03, "least_direct_gap_at": "Γ", "band_gap_with_spin_orbit_eV": 5.89, "least_direct_gap_with_spin_orbit_eV": 5.92}, "structure": {"cell": {"a": 6.515, "c": 8.01}, "sites": [["K", "2a", 0, 0, 0], ["K", "2b", "1/3", "2/3", 0.2285], ["Te", "2b", "1/3", "2/3", 0.6941], ["F", "6c", 0.0599, 0.3119, 0.7545], ["F", "6c", 0.0845, 0.6111, 0.5318]], "relaxed_in": "r²SCAN", "starting_structure": "a guess, made by putting other elements into another crystal's structure, and relaxing or resizing it with learned potentials"}, "ground_state": {"method": "r²SCAN", "program": "dft", "energy_above_hull_meV_per_atom": 0, "band_gap_eV": 5.06, "band_gap_with_spin_orbit_eV": 4.94, "magnetic_order": "none"}, "notes_on_the_results": {"on_the_method": {"known_error": "In our tests on 19 halides to which it gave over 6 eV, HSE06 was 2 eV narrower than the measured gap on average."}}, "run_times": {"this_property": ["HSE06 single point with band energies, 2 runs (18 atoms): 16 s (18 k-points, bands at 1 k-point) and 38 s (3×3×3 k-mesh, bands at 4 k-points) on 16 vCPUs (AMD EPYC).", "HSE06+SOC single point with band energies (18 atoms, 18 k-points, bands at 1 k-point): 67 s on 32 vCPUs (Intel Xeon).", "Together these used 50 vCPU-minutes."]}}